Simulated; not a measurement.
{"formula": "ZnAs", "space_group": "Pbca", "property": "relaxed structure and ground state", "method": {"name": "r²SCAN0", "program": "dft", "in_general": "The crystal is relaxed with density functional theory in a plane-wave PAW code, using r²SCAN0, a hybrid of r²SCAN with a quarter of exact exchange, with spin. DFT starts from a learned potential's guess (PET-MAD or PET-OMat) where that lies near the starting structure, and from the starting structure too where the guess goes far. A few collinear magnetic orders are tried wherever a moment survives, and the relaxation keeps the starting symmetry unless such an order lowers it. All this is at 0 K, for perfectly ordered crystals, without zero-point energy, spin–orbit coupling, a Hubbard U or long-range dispersion forces. Here r²SCAN relaxes each crystal first and searches its magnetic orders. r²SCAN0 then relaxes it again on a coarser k-mesh, and its energy is corrected to the usual mesh by the change that r²SCAN shows between the two. In HSE06, where we tested it, that leaves an error of about 2 meV per atom in an insulator, and up to 20 in a metal. Where both functionals give a crystal no moments and a gap of over 0.15 eV, and r²SCAN shows that the coarser mesh displaces its structure, that is corrected in the same way.", "caveats": ["Here k is in the reciprocal axes of the conventional cell. r²SCAN0 is meant for wide gaps. In our tests, those that it put under 5 eV were 0.8 eV too wide on average."]}, "values": {"volume_Å3_per_atom": 19.33, "density_g_per_cm3": 6.03, "formation_energy_eV_per_atom": -0.26, "band_gap_eV": 1.74, "least_direct_gap_eV": 2.18, "magnetic_order": "none"}, "structure": {"cell": {"a": 5.644, "b": 7.25, "c": 7.557}, "sites": [["Zn", "8c", 0.0362, 0.1171, 0.1343], ["As", "8c", 0.137, 0.5725, 0.8999]], "relaxed_in": "r²SCAN0", "starting_structure": "a measured one from the Crystallography Open Database", "before_relaxation": {"space_group": "Pbca", "cell": {"a": 5.673, "b": 7.275, "c": 7.557}, "sites": [["Zn", "8c", 0.0414, 0.1202, 0.1355], ["As", "8c", 0.1382, 0.5727, 0.8992]]}}, "measured": ["Measured at 300 K: a = 5.673 Å, b = 7.275 Å and c = 7.557 Å (Fischer et al., Inorganic Chemistry, 2014; COD 4340532). The relaxed volume is 0.8% smaller. In the measured cell, the relaxed fractional coordinates put every atom within 0.04 Å of its measured place."], "notes_on_the_results": {"notes": ["Relaxed ZnAs: space group Pbca, 16 atoms in the primitive cell, 19.33 Å³ per atom, 6.03 g/cm³", "Neighbours: Zn has 4 As at 2.47 to 2.65 Å and 1 Zn at 2.68 Å [ZnAs₄, with angles of 89 to 133°]. As has 1 As at 2.41 Å and 4 Zn at 2.47 to 2.65 Å.", "Formation energy: −0.260 eV per atom, from hcp Zn (space group P6_3/mmc) and grey As (space group R-3m).", "Magnetism: no moments.", "r²SCAN had relaxed the crystal to 19.43 Å³ per atom.", "Band gap (r²SCAN0): 1.74 eV, indirect, from a point near k = (0.45, 0, 0) to a point near k = (0.28, 0.24, 0.12). At their nearest, the two edges' k-points lie 0.30 Å⁻¹ apart. The least direct gap is 2.18 eV, at a point near k = (0.32, 0.17, 0.08). On this structure r²SCAN's gap is 0.63 eV, and its least direct gap is 1.05 eV. Here k is in the reciprocal axes of the conventional cell. r²SCAN0 is meant for wide gaps. In our tests, those that it put under 5 eV were 0.8 eV too wide on average."]}, "run_times": {"this_calculation": ["r²SCAN single point, 5 runs (16 atoms): from 7 s (36 k-points) to 19 s (128 k-points) on 4 vCPUs (AMD EPYC), summing to 73 s.", "r²SCAN relaxation (16 atoms, 72 k-points, 5 steps): 10 s on 16 vCPUs (AMD EPYC).", "r²SCAN0 relaxation (16 atoms, 36 k-points, 5 steps): 1.9 min on 16 vCPUs (Intel Xeon).", "r²SCAN single point with band energies, 3 runs (16 atoms, 72 k-points): from 9 s to 16 s (both of those: bands at 44 k-points) on 16 vCPUs (Intel Xeon), summing to 40 s.", "r²SCAN single point with band energies, 2 runs (16 atoms, 72 k-points): 13 s (bands at 15 k-points) and 14 s (bands at 22 k-points) on 4 vCPUs (AMD EPYC).", "r²SCAN0 single point (16 atoms, 54 k-points): 64 s on 16 vCPUs (Intel Xeon).", "r²SCAN0 single point with band energies (16 atoms, 54 k-points, bands at 7 k-points): 46 s on 16 vCPUs (AMD EPYC).", "Together these used 81 vCPU-minutes."]}}